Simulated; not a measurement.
{"formula": "K3La2NdO6", "space_group": "C2/m", "property": "band gap", "method": {"name": "HSE06, without phonons or spin–orbit coupling", "program": "our DFT code", "known_error": "In our tests on crystals other than halides to which it gave 4 to 6 eV, HSE06 missed 14 measured band gaps by 0.4 eV on average, nearly always too narrow, and 28 edges of absorption by as much, either way."}, "notes": ["Real 4f levels can lie within the gap, and absorb light below it.", "Coordinates of k are in the reciprocal axes of the conventional cell.", "The remaining notes are on the crystal's structure and ground state.", "Nd is calculated as trivalent, with its 4f electrons held in the core, so their moment and levels are left out. Its PAW file is pslibrary's, regenerated with an added f projector that was set by agreement with VASP."], "values": {"band_gap_eV": 5.2, "gap_type": "direct", "valence_top_at": "zone-boundary point k = (0.5, 0.5, −0.5)", "conduction_bottom_at": "zone-boundary point k = (0.5, 0.5, −0.5)", "least_direct_gap_eV": 5.2}, "structure": {"cell": {"a": 6.382, "b": 11.054, "c": 6.58, "beta": 108.86}, "sites": [["K", "2a", 0, 0, 0], ["K", "4g", 0, 0.3342, 0], ["La", "4h", 0, 0.1667, 0.5], ["Nd", "2d", 0, 0.5, 0.5], ["O", "4i", 0.2354, 0, 0.6932], ["O", "8j", 0.2289, 0.3355, 0.6935]], "relaxed_in": "r²SCAN", "starting_structure": "a calculated one from the Alexandria database"}, "ground_state": {"method": "r²SCAN", "program": "our DFT code", "energy_above_hull_meV_per_atom": 0, "band_gap_eV": 4.19, "magnetic_order_without_4f_moments": "none"}, "notes_on_the_results": {"notes": ["The valence bands are as high at a point near k = (0.07, 0, 0.26), to within 0.01 eV.", "The conduction bands are as low at the zone-boundary point k = (0, 1, 0), to within 0.01 eV."]}, "run_times": {"this_property": ["Our DFT code, HSE06 single point with band energies (12 atoms, 3×3×3 k-mesh, bands at 6 k-points): 2.1 min on 16 vCPUs (Intel Xeon)."]}}